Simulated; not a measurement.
{"formula": "LaScP", "space_group": "P4/nmm", "property": "optical response and colour of a metal", "method": {"name": "r²SCAN", "program": "dft", "known_error": "In our tests on 21 metals, its reflectance near 633 nm missed the measured one by 4 percentage points in the median, but by 19 to 28 in copper, TiN and AuAl₂, and in an earlier test by 38 in VN."}, "notes": ["The spectrum is that of independent particles, without local fields or spin–orbit coupling. The free electrons' damping isn't calculated, but taken as 0.1 eV. The transitions between bands are smeared by 0.1 eV, and their lifetimes, which would smooth peaks and dips, are left out.", "A reflectance is a flat surface's at normal incidence, and the colour is that of its mirror reflection in daylight. They and ε are means over polarisations. The film is free-standing and has that mean ε, and the sunlight is AM1.5G. The sphere is far smaller than the wavelength, and a value for a range is a mean over photon energy. The dip is the lowest clear local minimum from 390 to 750 nm, and its place is only rough.", "These are the figures of the magnetic order that is given, and can change much with that order. The plasma energy and colour can be far off if the moments are false. r²SCAN misplaces the f levels of La, so the transitions from or to them are unreliable.", "The lowest plasmon is taken as the first energy at which ε₁ rises through zero with an ε₂ under 2, or under 5 if that zero is sharp. The strongest peak of energy loss can lie far higher. Over 8 eV ε₁ often grazes zero, so the plasmon can be many eV wide, and another zero could have counted. Its energy hasn't been tested against measurement.", "The remaining notes are on the crystal's structure and ground state.", "r²SCAN can give a metal moments that are too large, or that the real one lacks, and can choose the wrong order."], "values": {"unscreened_plasma_energy_of_free_electrons_eV": 2.23, "least_unscreened_plasma_energy_over_polarisations_eV": 1.92, "polarisation_of_plasmon_and_onset": "across c", "lowest_plasmon_eV": 14.29, "interband_onset_eV": null, "reflectance_percent": {"450 nm": 31, "550 nm": 39, "633 nm": 41, "650 nm": 41}, "permittivity_at_633_nm": {"ε1": 3.6, "ε2": 11}, "dip_in_reflectance": {"wavelength_nm": 430, "reflectance_percent": 30}, "interband_ε2": {"0.5 eV": 27, "0.75 eV": 32, "1 eV": 23, "1.25 eV": 15, "1.5 eV": 14, "2 eV": 11, "3 eV": 8.6, "5 eV": 8.4}, "colour_CIELAB": {"L*": 68, "a*": -1, "b*": 10, "C*": 10}, "sunlight_absorbed_by_an_opaque_piece_percent": 56, "daylight_through_a_10_nm_film_percent": 41, "width_of_hyperbolic_range_eV": 0.0, "absorption_of_a_small_sphere_in_water_um2_per_um3": {"400 to 700 nm": 16, "700 to 1350 nm": 7.8}, "mean_interband_ε2_from_800_to_2500_nm": 22}, "structure": {"origin_choice": 2, "cell": {"a": 4.145, "c": 8.289}, "sites": [["La", "2c", 0.25, 0.25, 0.3518], ["Sc", "2a", 0.75, 0.25, 0], ["P", "2c", 0.25, 0.25, 0.7748]], "relaxed_in": "r²SCAN", "starting_structure": "a calculated one from the Alexandria database"}, "ground_state": {"method": "r²SCAN", "program": "dft", "energy_above_hull_meV_per_atom": 41, "magnetic_order": "ferromagnetic"}, "notes_on_the_results": {"notes": ["The free electrons' plasma energy is 2.23 eV (2.4 across c and 1.9 along c). The plasmon is given for light polarised across c, where the crystal conducts best. That polarisation's ε₁ first rises through zero at 1.11 eV, but with an ε₂ of 13 that is too damped to count as a plasmon. The lowest zero that is sharp, or has little loss, is the plasmon at 14.29 eV.", "Up to 8 eV, the mean ε₂ of the transitions between bands has a local peak of 12 at 4.4 eV. For light polarised across c, the ε₂ of the transitions between bands is already over 1 at 0.3 eV, the lowest energy that is looked at, so no onset is given. A clear window, in which it stays under 1 just above the plasmon, is looked for only where the plasmon lies under 5 eV.", "At 633 nm, by axis, ε is 5.4 + 11i across c and −0.17 + 13i along c. Depending on the polarisation, it reflects 38% across c and 46% along c, a contrast of 8 points.", "Between 0.5 and 5 eV, a small sphere of it in water absorbs with its most prominent peak at 2.50 eV, where its cross-section for each volume is 21 μm² per μm³ and ε is 0.01 + 7.5i for the polarisation that absorbs most. By 5 eV that cross-section has risen further, to 57. The sphere's plasmon needs ε₁ near −3.5 and a small ε₂.", "From 1.62 eV to 2.49 eV, ε₁ is negative for one polarisation and positive for another, and that is the widest of several such stretches. But to count as hyperbolic it has to be larger in size than ε₂ in both, and no such range is 0.05 eV wide. Within that stretch it comes nearest at 1.80 eV, where ε is 5.5 + 11i across c and −1.3 + 14i along c."]}, "run_times": {"this_property": ["r²SCAN single point with independent-particle optics (6 atoms, 576 k-points, 104 bands, k·p interpolation between the k-points, spin-polarised): 95 s on 4 vCPUs (Intel Xeon)."]}}